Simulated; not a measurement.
{"formula": "Sr2V3O8", "space_group": "C2/m", "property": "dielectric response", "method": {"name": "r²SCAN+U (U = 1 eV on V) finite displacements for the vibrations and the Born charges, by forces and Berry phases, and HSE06 perturbation theory for the electronic permittivity, at 0 K, in its magnetic order", "program": "dft", "known_error": "In our tests of this method on magnetic insulators in which HSE06 gave a value, most of them with a U, the electronic permittivity was typically 5% from the measured one (12 crystals, whose mean errors reached 10%), and the static one typically 7% (15, many measured at room temperature, whose mean errors reached 21%)."}, "notes": ["Perturbation theory here doesn't take r²SCAN with spin, so the electronic permittivity is HSE06's, on the same structure.", "The indices and the reflectance, at normal incidence, hold well below the gap and above the vibrations, and the polarisability is by Clausius and Mossotti's relation. A single permittivity is a mean over directions, and the single index and the reflectance follow from the mean electronic permittivity. The principal indices are listed lowest first, and the birefringence is their spread.", "Tensors have x along a and y in the plane of a and b, and a Born tensor is that of the atom at its site's listed position, with a row for each direction of the field. An element's sites are numbered in the structure's order.", "The listed frequencies are harmonic, at Γ and transverse, with each degenerate set given once. Stability away from Γ wasn't calculated.", "The remaining notes are on the crystal's structure and ground state.", "r²SCAN+U can choose the wrong magnetic order, or give one to a crystal that really has none.", "A U can give moments to a compound with one d electron that really has none, as it does the metal SrVO₃, and VO₂, whose ions really pair."], "caution": "Some of these results are doubtful; see the notes after them.", "values": {"static_permittivity": 21.5, "electronic_permittivity": 4.24, "ionic_permittivity": 17.2, "refractive_index": 2.06, "principal_refractive_indices": [1.836, 2.119, 2.202], "birefringence": 0.366, "reflectance_below_the_gap": 0.12, "electronic_polarisability_Å3_per_formula_unit": 21.1, "static_permittivity_tensor": [[11.5, 0, -4.7], [0, 25.5, 0], [-4.7, 0, 27.4]], "electronic_permittivity_tensor": [[3.38, 0, -0.12], [0, 4.49, 0], [-0.12, 0, 4.84]], "born_charges_e": [{"site": "Sr", "mean": 2.71, "tensor": [[3.28, 0, 0.39], [0, 2.17, 0], [0.84, 0, 2.68]]}, {"site": "V1", "mean": 4.93, "tensor": [[3.14, 0, -1.33], [0, 4.21, 0], [-1.76, 0, 7.45]]}, {"site": "V2", "mean": 4.33, "tensor": [[2.03, 0, -0.1], [0, 5.55, 0], [0.32, 0, 5.4]]}, {"site": "O1", "mean": -2.47, "tensor": [[-1.52, 0, 0.03], [0, -2.15, 0], [-0.06, 0, -3.73]]}, {"site": "O2", "mean": -2.2, "tensor": [[-1.95, 0, 0.36], [0, -3.44, 0], [0.33, 0, -1.22]]}, {"site": "O3", "mean": -2.42, "tensor": [[-1.7, -0.51, -0.01], [-0.41, -2.12, 0.85], [-0.28, 0.57, -3.43]]}], "infrared_active_frequencies_cm-1": [126, 142, 170, 176, 181, 235, 270, 297, 341, 341, 416, 454, 489, 531, 550, 608, 633, 636], "permittivity_that_each_adds": [0.28, 0.18, 1.29, 4.28, 2.1, 4.49, 0.89, 0.1, 0.63, 0.21, 0.27, 1.02, 0.02, 0.0, 0.84, 0.51, 0.01, 0.12], "other_optical_frequencies_cm-1": [116, 141, 142, 152, 226, 226, 297, 308, 341, 365, 398, 427, 502, 556, 561, 612, 678, 717], "highest_polar_longitudinal_frequency_cm-1": 838}, "structure": {"cell": {"a": 11.706, "b": 6.298, "c": 4.934, "beta": 110.93}, "sites": [["Sr", "4i", 0.2774, 0, 0.8377], ["V", "2a", 0, 0, 0], ["V", "4h", 0, 0.2707, 0.5], ["O", "4i", 0.096, 0, 0.3867], ["O", "4i", 0.3999, 0, 0.5292], ["O", "8j", 0.0959, 0.2153, 0.8792]], "relaxed_in": "r²SCAN+U (U = 1 eV on V)", "starting_structure": "a guess, made by putting other elements into another crystal's structure, and relaxing or resizing it with learned potentials"}, "ground_state": {"method": "r²SCAN+U", "program": "dft", "energy_above_hull_meV_per_atom": 71, "magnetic_order": "ferromagnetic", "kind_of_order_is_decided_in_this_method": false}, "notes_on_the_results": {"notes": ["Of the 17.2 that the ions add to the mean permittivity, 4.49 comes from the vibration at 235 cm⁻¹ (kinetic energy 58% O and 38% V), 4.28 from that at 176 cm⁻¹ (68% O, 18% V and 14% Sr) and 2.10 from that at 181 cm⁻¹ (47% Sr, 41% O and 12% V). The lowest vibration that adds 0.1 or more is at 126 cm⁻¹ (53% V, 25% Sr and 22% O), and adds 0.28. The polar vibrations' mean frequency, weighted by what each adds and taken over inverse squares, is 211 cm⁻¹.", "The lowest optical vibration's kinetic energy is 49% V and 47% O, and the highest one's 99% O.", "Where the gap without exact exchange is narrow or closed, as it is here, HSE06's electronic permittivity can be far off.", "The structure's symmetry forbids piezoelectricity.", "For comparison, the crystal was relaxed again and calculated wholly in PBEsol, with a U of 2.4 eV on V. Its volume there is 1.4% smaller. Its gap on the k-mesh is then 1.04 eV. That gives a mean electronic permittivity of 5.20 and a static one of 21.2, with the lowest vibration at 128 cm⁻¹. That relaxation, and any run in PBEsol with phonons or Berry phases, count in this record's times, but not in its values.", "The remaining notes are on the crystal's structure and ground state.", "The magnetic order is undecided, since the lowest states are too close to rank with confidence.", "The gap depends on the order: in r²SCAN+U and on the same k-points, another state, with opposed spins and no net moment, has a gap that is 0.06 eV wider."]}, "run_times": {"this_property": ["r²SCAN+U finite-difference Γ-point phonons with their ground state (13 atoms, 135 k-points, spin-polarised): 3.3 min on 16 vCPUs (AMD EPYC).", "r²SCAN+U single point with Berry-phase polarisation, 24 runs (13 atoms, 288 k-points, spin-polarised): 14 to 50 s each on 16 vCPUs (AMD EPYC), summing to 12 min.", "HSE06 single point (13 atoms, 48 k-points, spin-polarised): 2.2 min on 16 vCPUs (AMD EPYC).", "HSE06 DFPT permittivity and Born charges with their ground state (13 atoms, 48 k-points, further k-points of its own for the field's response, spin-polarised): 2.7 min on 32 vCPUs (AMD EPYC).", "PBEsol+U single point, 4 runs (13 atoms, spin-polarised): from 8 s (32 k-points, light settings) to 11 s (60 k-points) on 4 vCPUs (AMD EPYC), summing to 37 s.", "PBEsol+U single point (13 atoms, 240 k-points, spin-polarised): 12 s on 16 vCPUs (AMD EPYC).", "PBEsol+U search for the lowest filling of the orbitals, 2 runs (13 atoms, 16 k-points, spin-polarised, light settings): 5 to 28 s each on 4 vCPUs (AMD EPYC).", "PBEsol+U relaxation (13 atoms, 60 k-points, spin-polarised, 7 steps): 9 s on 16 vCPUs (AMD EPYC).", "PBEsol+U single point with band energies, 3 runs (13 atoms, 240 k-points, spin-polarised): from 10 s (bands at 20 k-points) to 18 s (bands at 41 k-points) on 16 vCPUs (AMD EPYC), summing to 46 s.", "PBEsol+U DFPT Γ-point phonons, permittivity and Born charges with their ground state (13 atoms, 135 k-points, further k-points of its own for the field's response, spin-polarised): 1.8 min on 16 vCPUs (AMD EPYC).", "Together these used 7.0 vCPU-hours."]}}